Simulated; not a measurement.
{"formula": "Cu2TiGa", "space_group": "Fm-3m", "property": "relaxed structure and formation energy", "method": {"name": "r²SCAN", "program": "dft", "known_error": "On alloys and other crystals with few anions or none in our tests, it missed measured formation enthalpies by 0.05 eV per atom and volumes by 1.5% on average. Its competing phases and elements may have used any of our builds. Put on one zero, their energies agreed within 0.13 meV per atom in nine of ten, but about one magnetic run in fifty ended in another state."}, "notes": ["A learned potential took the relaxation's first steps, and DFT finished it. No distortion of lower symmetry was looked for, except any that an order of spins or orbitals brings, so the crystal may be unstable against one.", "The hull is built from a list of measured and predicted phases of these elements, in the same method. Most of those were relaxed by a learned potential and then loosely by DFT, which in a few left the potential's cell as it was.", "In our tests the cohesive energies of 22 transition metals missed by 0.4 eV per atom on average, and a compound carries its elements' errors in proportion.", "The states at the Fermi level are averaged over about 0.1 eV.", "The formation energy is relative to fcc Cu, ω-Ti (lower in r²SCAN than its usual form) and α-Ga.", "Our list of phases has no other structure of this formula, so none was compared.", "The relaxed crystal is itself among the listed phases, one from the Materials Project."], "values": {"formation_energy_eV_per_atom": -0.265, "energy_above_hull_meV_per_atom": 19, "cohesive_energy_eV_per_atom": 4.09, "band_gap_eV": 0.0, "states_at_fermi_level_per_eV_per_atom": 0.39, "unenhanced_sommerfeld_coefficient_mJ_per_K2_per_mol_of_atoms": 0.92, "density_g_per_cm3": 7.67, "volume_Å3_per_atom": 13.25, "magnetic_order": "none", "dimensions_of_bonding": 3, "is_polar": false, "nearest_neighbours_Å": {"Cu–Ga": 2.58, "Cu–Ti": 2.58}, "neighbours": {"Cu": "4 Ti at 2.58 Å, 4 Ga at 2.58 Å and 6 Cu at 2.98 Å", "Ti": "8 Cu at 2.58 Å and 6 Ga at 2.98 Å", "Ga": "8 Cu at 2.58 Å and 6 Ti at 2.98 Å"}, "lowest_mixture_of_other_formulas": [{"formula": "TiCuGa", "space_group": "P6_3/mmc", "share_of_atoms": 0.75, "formation_energy_eV_per_atom": -0.379, "structure_is_by_analogy": true}, {"formula": "Cu", "share_of_atoms": 0.25}], "energy_above_that_mixture_meV_per_atom": 19}, "structure": {"cell": {"a": 5.963}, "sites": [["Cu", "8c", 0.25, 0.25, 0.25], ["Ti", "4a", 0, 0, 0], ["Ga", "4b", 0.5, 0.5, 0.5]], "relaxed_in": "r²SCAN", "before_relaxation": {"source": "a calculated one from the Materials Project", "space_group": "Fm-3m", "cell": {"a": 5.964}, "sites": [["Cu", "8c", 0.25, 0.25, 0.25], ["Ti", "4a", 0, 0, 0], ["Ga", "4b", 0.5, 0.5, 0.5]]}}, "notes_on_the_results": {"notes": ["No lower state came from starting with parallel or opposed spins."]}, "run_times": {"relaxation_and_ground_state": ["The learned potential PET-MAD, first guess at the structure, which DFT may not use (4 atoms): 10 s on 4 vCPUs (AMD EPYC).", "r²SCAN single point, 8 runs: from 6 s (4 atoms, 6×6×6 k-mesh, spin-polarised) to 14 s (8 atoms, 432 k-points, spin-polarised, light settings) on 4 vCPUs (AMD EPYC), summing to 69 s.", "r²SCAN relaxation, 2 runs (4 atoms, 5 steps): 10 s (9×9×9 k-mesh) and 17 s (16×16×16 k-mesh) on 4 vCPUs (AMD EPYC).", "r²SCAN single point with band energies (4 atoms, 1,024 k-points, bands at 145 k-points): 8 s on 4 vCPUs (AMD EPYC).", "Together these used 7.6 vCPU-minutes."]}}